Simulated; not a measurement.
{"material": "amorphous Ge₄₀Se₄₀Te₂₀", "family": "selector and phase-change alloys", "design": {"base": "Te", "second": "Ge", "second_percent": 40, "third": "Se", "third_percent": 40, "fourth": null, "fourth_percent": 0}, "nominal_atomic_percent": {"Ge": 40.0, "Se": 40.0, "Te": 20.0}, "method": "One cell of this glass, which learned potentials quenched from the melt and DFT then relaxed. One cell's values scatter about the glass's. The melts were cooled under a load, which was chosen to bring six trial glasses near their measured densities. So fast a quench leaves more disorder than a real glass has, and the composition may really crystallise or unmix. VASP then calculated the cells in r²SCAN+rVV10 at one k-point, without spin. A cell counts as relaxed if no force is over 0.15 eV/Å. A learned potential proposes how the ions follow a strain or a field, and directions in which it slides are pinned. That can leave one cell's modulus a fifth too high. The moduli are Voigt's averages, an upper bound. Neighbours are counted within 0.4 Å of the sum of their covalent radii but not across four-membered rings, and their means are over the atoms. The mean bond length averages each kind of bond's median. The formation energy is from the elements' crystals and molecules, whose runs had their own cutoff and k-meshes, with no correction. The electrons' responses are plain r²SCAN's. The spectrum is of independent electrons on a finer mesh, with the empty bands raised by HSE06's shift. Tauc's line is fitted where α is 100,000 to 400,000 per cm. The index is at 1550 nm, from that spectrum alone. The index leaves out the defects' absorption, below the Tauc gap or under 0.25 eV in r²SCAN. A nearly gapless cell's index can be a fifth from the others'.", "check_against_measurements": {"summary": "Against measurements on chalcogenide films and glasses, this method's mean error, and its root-mean-square error in a change, were: density 3% low and 4% (32 cases, and 1 with no value); Young's modulus 14% low and 20% (32 cases); index 7% high and 11% (18 cases); dielectric constant κ 4% high and 24% (8 cases, and 2 with no value); Tauc gap 22% low and 29% (27 cases). Over amorphous materials of all sorts, they were 1% high and 2% for 50 bond lengths, and 1% high and 13% for 53 coordination numbers. Between like materials the Tauc gap did no better than predicting no change. There were too few cases to judge dielectric constant κ. No formation energy or thermal conductivity was compared.", "properties": {"density": {"bar": "met", "least_change_taken_as_resolved": "10%"}, "Young's modulus": {"bar": "missed, with an error in a change of 20%, against a bar of 13% and 44% for predicting no change", "least_change_taken_as_resolved": "22%"}, "refractive index": {"bar": "missed, with an error in a change of 11%, against a bar of 3.5% and 22% for predicting no change", "least_change_taken_as_resolved": "13%"}, "mean bond length": {"bar": "missed, with an error in a change of 2.7% among films, against a bar of 2% and 22% for predicting no change", "least_change_taken_as_resolved": "4%"}, "mean coordination number": {"bar": "missed, with an error in a change of 13% (15% among films), against a bar of 10% and 69% for predicting no change", "least_change_taken_as_resolved": "17%"}}, "failed": {"Tauc gap, between like materials": "an error in a change of 29%, against a bar of 9% and 24% for predicting no change"}}, "atoms_in_the_cell": {"Ge": 40, "Se": 40, "Te": 20}, "density_g_per_cm3": 4.831, "youngs_modulus_gpa": 21.844, "mean_coordination": 2.74, "mean_bond_length_angstrom": 2.49, "formation_energy_ev_per_atom": -0.103, "static_dielectric_constant": 17.238, "refractive_index": 3.451, "tauc_gap_ev": 0.869, "bulk_modulus_gpa": 16.871, "shear_modulus_gpa": 8.505, "electronic_dielectric_constant": 9.907, "hse06_gap_between_levels_at_gamma_ev": 0.735, "failures": [], "structure_from_the_learned_potential": {"cubic_cell_side_angstrom": 14.341, "positions_angstrom": {"Ge": [[7.185, 8.687, 7.228], [8.998, 13.897, 8.434], [10.665, 12.514, 1.166], [13.931, 10.014, 9.955], [7.402, 11.705, 14.188], [0.051, 8.203, 4.84], [13.398, 8.451, 12.911], [0.617, 9.782, 1.636], [2.928, 14.308, 5.347], [11.528, 5.296, 13.458], [6.66, 9.464, 2.686], [12.903, 6.345, 5.366], [11.321, 1.594, 2.346], [8.32, 4.352, 3.25], [3.003, 4.998, 11.24], [1.073, 11.533, 5.143], [4.261, 2.575, 4.133], [8.196, 3.948, 14.028], [9.41, 5.906, 7.178], [4.473, 4.268, 0.333], [8.627, 11.33, 10.948], [1.576, 12.107, 7.615], [7.469, 6.479, 2.051], [2.839, 0.381, 12.83], [6.139, 11.477, 10.49], [2.043, 13.376, 1.935], [12.759, 13.126, 9.118], [8.242, 2.235, 6.24], [3.959, 2.779, 8.965], [13.527, 0.548, 0.185], [8.012, 8.33, 9.527], [7.837, 10.773, 6.05], [4.956, 6.798, 8.943], [0.94, 11.725, 12.831], [5.749, 1.864, 11.935], [13.166, 6.933, 1.822], [1.369, 5.826, 8.019], [3.667, 7.516, 5.645], [10.19, 13.401, 5.097], [11.458, 6.995, 10.078]], "Se": [[11.115, 0.463, 14.337], [0.507, 14.111, 8.237], [12.405, 9.014, 1.075], [13.442, 10.356, 4.439], [11.054, 14.258, 7.206], [13.756, 2.031, 1.964], [0.697, 13.857, 4.588], [10.028, 11.03, 5.224], [3.701, 5.409, 7.09], [2.805, 2.23, 6.031], [1.723, 3.58, 9.767], [13.728, 5.536, 14.325], [11.829, 13.565, 3.424], [8.283, 0.437, 4.646], [1.052, 7.389, 2.756], [7.727, 1.581, 8.477], [9.358, 10.764, 13.19], [3.211, 12.704, 13.985], [6.15, 11.077, 4.396], [10.703, 7.258, 12.553], [5.235, 4.136, 10.895], [5.718, 10.205, 0.634], [9.74, 13.466, 10.603], [12.416, 4.632, 9.798], [3.789, 12.869, 7.001], [9.922, 9.726, 9.635], [5.414, 7.447, 2.916], [7.254, 12.526, 7.566], [4.813, 8.966, 7.46], [13.935, 7.677, 10.187], [1.515, 8.451, 6.649], [12.799, 10.828, 11.864], [7.668, 6.834, 5.826], [10.271, 4.28, 0.852], [11.726, 5.838, 3.348], [2.952, 7.179, 10.347], [4.441, 1.743, 14.061], [2.411, 5.042, 13.483], [6.273, 12.911, 12.517], [12.922, 10.88, 8.021]], "Te": [[1.803, 9.223, 13.565], [7.132, 2.615, 1.612], [8.577, 5.784, 9.633], [9.043, 8.564, 2.44], [6.366, 3.808, 5.249], [4.671, 0.108, 3.408], [4.022, 0.331, 10.44], [0.001, 4.363, 6.0], [11.587, 3.29, 11.745], [2.859, 11.024, 3.218], [7.096, 6.263, 13.762], [2.131, 10.697, 9.76], [6.241, 8.828, 11.3], [11.372, 7.614, 7.049], [8.545, 2.533, 11.895], [10.418, 3.664, 6.339], [8.148, 13.273, 1.72], [3.058, 4.289, 2.683], [13.966, 12.389, 0.899], [0.414, 1.178, 12.32]]}}, "structure_relaxed_by_dft": {"cubic_cell_side_angstrom": 14.36, "positions_angstrom": {"Ge": [[7.267, 8.66, 7.329], [8.984, 13.902, 8.438], [10.634, 12.425, 1.16], [13.839, 10.248, 10.029], [7.343, 11.606, 14.175], [0.074, 8.233, 4.849], [13.389, 8.479, 12.891], [0.64, 9.791, 1.619], [2.91, 14.33, 5.443], [11.574, 5.173, 13.404], [6.622, 9.411, 2.746], [12.923, 6.377, 5.342], [11.17, 1.484, 2.219], [8.443, 4.372, 3.329], [3.129, 4.978, 11.191], [1.017, 11.59, 5.139], [4.324, 2.645, 4.198], [8.09, 3.777, 14.088], [9.527, 5.891, 7.131], [4.419, 4.291, 0.416], [8.621, 11.234, 10.929], [1.463, 12.172, 7.65], [7.611, 6.461, 2.036], [2.908, 0.345, 12.772], [6.143, 11.313, 10.446], [2.065, 13.532, 1.933], [12.796, 13.528, 9.167], [8.262, 2.223, 6.247], [4.113, 3.029, 8.445], [13.507, 0.517, 0.118], [8.128, 8.173, 9.614], [7.803, 10.762, 6.141], [5.011, 6.923, 9.094], [0.941, 11.815, 12.94], [5.587, 2.146, 11.876], [13.177, 6.952, 1.788], [1.362, 5.789, 8.109], [3.76, 7.664, 5.688], [10.122, 13.403, 5.079], [11.534, 6.944, 10.037]], "Se": [[11.104, 0.34, 14.233], [0.556, 14.296, 8.272], [12.424, 9.041, 1.061], [13.396, 10.355, 4.504], [11.002, 14.357, 7.152], [13.584, 2.055, 1.873], [0.669, 13.957, 4.648], [9.979, 11.032, 5.296], [3.684, 5.466, 7.086], [2.803, 2.268, 6.136], [1.92, 3.571, 9.564], [13.748, 5.521, 14.35], [11.769, 13.496, 3.388], [8.273, 0.475, 4.598], [1.055, 7.424, 2.744], [7.705, 1.569, 8.485], [9.288, 10.627, 13.195], [3.238, 12.736, 14.061], [6.053, 10.953, 4.517], [10.766, 7.166, 12.512], [5.446, 4.353, 10.899], [5.652, 10.168, 0.705], [9.731, 13.375, 10.594], [12.868, 4.77, 9.904], [3.734, 12.873, 7.088], [9.998, 9.648, 9.674], [5.504, 7.303, 2.916], [7.195, 12.636, 7.507], [4.87, 9.015, 7.603], [13.903, 7.916, 10.1], [1.601, 8.565, 6.622], [12.755, 10.894, 12.031], [7.731, 6.864, 5.834], [10.256, 4.067, 0.736], [11.752, 5.833, 3.321], [2.926, 7.182, 10.405], [4.512, 1.753, 14.009], [2.369, 4.838, 13.371], [6.202, 12.746, 12.463], [12.864, 11.253, 8.125]], "Te": [[1.817, 9.298, 13.613], [7.052, 2.665, 1.829], [8.713, 5.622, 9.591], [9.056, 8.674, 2.44], [6.393, 3.916, 5.382], [4.704, 0.129, 3.575], [4.229, 0.477, 10.376], [14.35, 4.39, 5.987], [11.779, 3.296, 11.627], [2.828, 11.155, 3.181], [7.14, 6.166, 13.775], [2.047, 10.842, 9.83], [6.243, 8.657, 11.304], [11.426, 7.701, 6.993], [8.165, 2.008, 12.173], [10.511, 3.586, 6.391], [8.11, 13.232, 1.651], [2.89, 4.134, 2.702], [14.008, 12.444, 0.998], [0.461, 1.187, 12.299]]}}, "run_times": ["melt and quench on a learned NEP in LAMMPS, and an anneal on PET-MAD-S 1.6, 6 runs (100 atoms): 822 to 1,285 s each on 4 vCPUs (AMD EPYC, Intel Xeon).", "r²SCAN+rVV10 relaxation in VASP, 6 runs (100 atoms): 515 to 1,317 s each on 16 vCPUs (AMD EPYC, Intel Xeon).", "r²SCAN response to a field in VASP, 4 runs (100 atoms): 1,186 to 3,446 s each on 16 vCPUs (AMD EPYC, Intel Xeon).", "r²SCAN+rVV10 force constants in VASP, 4 runs (100 atoms): 487 to 572 s each on 16 vCPUs (AMD EPYC, Intel Xeon).", "r²SCAN+rVV10 elastic constants in VASP, 6 runs (100 atoms): 648 to 1,603 s each on 16 vCPUs (AMD EPYC, Intel Xeon).", "HSE06 levels in VASP, 4 runs (100 atoms): 189 to 405 s each on 16 vCPUs (AMD EPYC, Intel Xeon).", "r²SCAN optical spectrum in VASP, 4 runs (100 atoms): 337 to 631 s each on 16 vCPUs (AMD EPYC, Intel Xeon)."]}